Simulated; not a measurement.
{"formula": "BaAuN", "space_group": "C2/m", "property": "Mössbauer parameters", "of": {"nucleus": "197Au"}, "method": {"name": "r²SCAN+rVV10", "program": "our DFT code", "known_error": "Those of linear gold(I) were 11 to 38% too small, and those of square-planar gold(III) up to 1.9 mm/s off, most of all where the measured one is near zero. These runs use our DFT code's usual PAW data, as the ground state did."}, "notes": ["The hyperfine field rests on the calculated magnetic order, leaves out its orbital and dipolar parts, which can be as large, and isn't given as a value. It has hardly been tested at this nucleus, and may be several times off.", "Spin–orbit coupling is left out, which can move the gradients at and beside Au. In our tests it moved some heavy elements' by next to nothing, and Bi's in Bi₂Se₃ by over half.", "The gradients are those of the magnetic state, whose order, uneven filling of the orbitals or slight distortion can give a site a gradient or an asymmetry that the structure's symmetry forbids.", "The line was fitted to shifts from −1.47 to +2.45 mm/s, so one outside that range may be further off."], "caution": "The crystal's structure or ground state is in some doubt; see the notes after the results.", "structure": {"cell": {"a": 8.166, "b": 4.513, "c": 8.093, "beta": 106.77}, "sites": [["Ba", "4i", 0.0811, 0, 0.2909], ["Au", "4i", 0.3273, 0, 0.9677], ["N", "4i", 0.422, 0, 0.4672]], "relaxed_in": "r²SCAN+rVV10", "starting_structure": "a calculated one from the Alexandria database"}, "values": {"sites": {"Au": {"isomer_shift_mm_per_s": null, "quadrupole_splitting_mm_per_s": 1.99, "Vzz_1e21_V_per_m2": 18.6, "asymmetry": 0.22, "Vzz_axis": "at 79° to its shortest bond (to Au)", "contact_hyperfine_field_T": null}}}, "ground_state": {"method": "r²SCAN+rVV10", "program": "our DFT code", "energy_above_hull_meV_per_atom": 77, "magnetic_order": "antiferromagnetic"}, "repeats": [{"of": "a Mössbauer calculation", "report": ["Where the record gives no value, any figure that this repeat has for it isn't a value either.", "Mössbauer parameters of ¹⁹⁷Au, by VASP in r²SCAN+rVV10, for the crystal at rest. Every atom is held where it was in our DFT code's calculation of the quadrupole splitting.", "Au: quadrupole splitting +2.09 mm/s, from Vzz = +19.5 at 79° to its shortest bond (to Au) and η = 0.22.", "The isomer shift isn't repeated, since VASP gives no density at a nucleus.", "Vzz is in 10²¹ V/m², and the splitting is for Q = +547 mb.", "Spin–orbit coupling is left out, which can move the gradients at and beside Au.", "The number of sites follows from the structure, which the repeat holds, so it isn't checked.", "In our repeats of about 150 crystals, VASP's gradients of over 10²¹ V/m² at Os to Hg differed in size from those of our DFT code by a median 19%, and were the larger four times in five."]}], "notes_on_the_results": {"notes": ["The parameters are for atoms at rest. Velocities are for the γ ray of 77.3 keV. The splitting has the sign of eQVzz, for the ground level's tabulated quadrupole moment Q of +547 mb (Stone, IAEA, INDC(NDS)-0833, 2021).", "At Au the isomer shift comes out as +5.89 mm/s.", "At Au the calculation gives a contact hyperfine field of size 1.6 T.", "By Löwdin's projections in our DFT code, Au's d orbitals hold 9.74 electrons, and dxy + dx²−y² − (dxz + dyz)/2 − dz² is −0.01, with z along the axis of Vzz. These counts move charge from anions to cations, so they compare only between sites with like neighbours, and to about 0.03 electron. A positive imbalance makes Vzz more positive, but uneven p orbitals, which aren't counted, often outweigh it.", "The isomer shift is against a source in Pt, from the density at the nucleus by a straight line that is fitted to the measured shifts of 12 sites. It misses those by nearly a fifth of their range, so the shift isn't given as a value.", "The remaining notes are on the crystal's structure and ground state.", "The crystal's relaxation began in space group P-1 with 6 atoms in the primitive cell, and ended within 0.03 Å of the higher symmetry of space group C2/m.", "Only some starts reach its moments, and DFT often gives such a metal moments that the real one lacks, so this one's may not be real.", "The ground state's bands, in r²SCAN+rVV10, touch or overlap only slightly, and that functional can close a real gap."]}, "run_times": {"this_property": ["Our DFT code, r²SCAN+rVV10 single point with electric field gradients (12 atoms, 672 k-points, spin-polarised): 52 s on 16 vCPUs (Intel Xeon).", "Our DFT code, r²SCAN+rVV10 single point with electric field gradients on a coarser k-mesh as a check (12 atoms, 300 k-points, spin-polarised): 86 s on 16 vCPUs (Intel Xeon).", "Our DFT code, r²SCAN+rVV10 single point (12 atoms, 300 k-points, spin-polarised): 57 s on 16 vCPUs (AMD EPYC).", "Together these used 52 vCPU-minutes."]}}